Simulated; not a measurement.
{"material": "amorphous Bi₃₅Al₁₉Te₄₆ oxide", "nominal_atomic_percent": {"Al": 6.96, "Bi": 12.82, "O": 63.37, "Te": 16.85}, "how_its_cells_were_made": "The learned potential PET-MAD-S 1.6 cooled 6 melts of about 101 atoms (starting temperature 3200 to 3900 K) at 71 to 85 K/ps, with its pressure corrected to DFT's, to 45% of their starting temperature, and then to 300 K in a few ps. VASP, in r²SCAN+rVV10 without spin, then relaxed each glass's atoms and volume at 0 K. Springs kept the hot anions from pairing. So fast a quench leaves more disorder than a real glass has, and the composition may really crystallise or unmix.", "cell": "Number 6 of 6. One cell's values scatter about the glass's.", "atoms_in_the_cell": {"Al": 7, "Bi": 13, "O": 64, "Te": 17}, "structure": {"method": "A learned potential's quench, last relaxed in r²SCAN+rVV10 by our DFT code.", "cubic_cell_side_angstrom": 11.738, "positions_angstrom": {"Al": [[7.89, 8.12, 9.31], [5.35, 8.53, 10.15], [9.57, 3.54, 1.84], [10.01, 10.42, 9.86], [2.95, 1.58, 2.34], [7.68, 10.36, 0.04], [0.96, 10.04, 8.93]], "Bi": [[11.11, 10.54, 5.97], [0.89, 6.94, 5.14], [5.07, 0.22, 10.37], [1.59, 3.44, 7.75], [2.46, 9.0, 11.54], [10.94, 0.55, 0.59], [5.48, 6.45, 5.99], [6.31, 5.01, 10.06], [1.22, 9.81, 3.09], [8.15, 2.03, 10.43], [8.53, 1.26, 3.86], [11.08, 7.37, 8.82], [11.71, 6.65, 1.28]], "O": [[11.55, 8.93, 4.64], [7.13, 11.61, 9.6], [4.08, 0.69, 3.55], [2.49, 10.78, 8.45], [5.59, 2.98, 0.03], [1.28, 8.48, 9.71], [1.13, 5.83, 8.18], [8.71, 6.7, 8.41], [9.03, 9.83, 5.85], [9.89, 1.81, 2.13], [7.29, 9.2, 8.0], [10.43, 6.14, 6.42], [7.72, 5.96, 5.72], [10.35, 1.96, 10.95], [4.22, 7.59, 11.23], [9.27, 4.47, 3.31], [3.4, 5.78, 6.71], [3.39, 9.45, 2.15], [11.38, 6.27, 3.51], [6.08, 2.5, 9.16], [6.47, 11.61, 0.35], [4.13, 5.08, 10.16], [1.44, 2.38, 9.7], [4.9, 8.16, 4.52], [11.57, 9.49, 7.7], [6.14, 5.49, 0.6], [11.68, 10.91, 10.08], [9.54, 8.72, 9.83], [1.68, 1.45, 3.66], [2.06, 4.32, 11.62], [5.71, 8.37, 1.81], [3.56, 3.31, 2.57], [9.34, 11.11, 8.36], [9.25, 11.14, 11.34], [8.04, 3.52, 0.98], [9.69, 1.6, 5.87], [5.94, 4.67, 7.58], [1.7, 1.76, 0.86], [2.23, 5.45, 3.81], [3.84, 2.65, 7.52], [10.82, 6.18, 10.72], [5.0, 5.01, 4.43], [8.05, 9.4, 1.52], [4.45, 10.01, 10.69], [6.57, 1.5, 2.55], [0.47, 8.74, 1.37], [9.64, 11.11, 3.44], [6.38, 7.1, 9.59], [2.16, 8.08, 3.83], [4.06, 0.74, 1.12], [7.17, 11.15, 4.29], [8.7, 2.08, 8.34], [1.11, 1.73, 6.4], [2.31, 8.22, 7.06], [1.74, 10.91, 5.33], [4.56, 8.6, 8.45], [10.77, 4.23, 0.79], [1.98, 6.85, 0.01], [8.97, 4.16, 10.2], [7.03, 9.11, 10.69], [11.08, 3.44, 7.75], [9.55, 6.97, 1.82], [5.12, 11.26, 8.02], [7.38, 6.7, 3.0]], "Te": [[3.84, 9.98, 7.37], [3.34, 4.08, 4.29], [2.47, 0.89, 5.3], [6.25, 3.77, 1.56], [7.49, 11.04, 7.8], [8.89, 5.35, 7.07], [7.37, 7.56, 1.28], [5.67, 2.8, 7.37], [4.09, 7.82, 2.87], [10.81, 4.23, 10.62], [3.55, 5.78, 0.12], [2.77, 6.8, 8.21], [10.4, 1.66, 7.6], [9.34, 6.35, 3.65], [8.41, 9.77, 4.06], [5.42, 11.72, 2.27], [2.63, 2.59, 11.15]]}}, "density": {"method": "The volume that VASP's r²SCAN+rVV10 gave after the learned potential's quench.", "known_error": "It was 4% from the measured density (root mean square) in 45 oxide glasses and dense films.", "g_per_cm3": 6.26}, "thermal_conductivity": {"method": "Calculated by the harmonic theory of Allen and Feldman, in r²SCAN+rVV10 without spin, by our plane-wave PAW DFT code. That relaxed the cell's atoms again at its volume, to 0.003 eV/Å, and found its force constants by perturbation theory, at 500 eV and Γ. They were interpolated to 4×4×4 wavevectors, with the long-ranged forces of the Born charges. A mode's diffusivity sums its couplings to the others by the heat flux, and we gave that sum's delta function a Gaussian's standard deviation of 0.94 meV, which is four spacings of the lower half of the modes. The modes have Bose–Einstein statistics, and the structure is frozen at every temperature. Anharmonicity, the long free paths of sound waves, any electrons' heat and a film's interfaces are left out.", "known_error": "It usually reads low, and it failed its check on films. For about 55 bulk oxide glasses at room temperature, it gave a median 0.8 of the measured value, and 0.65 to 1.1 for eight in ten. About a quarter of those were measured as diffusivities, which we multiplied by our own heat capacities. For 19 oxide and nitride films the median was 0.8 too, but that range was 0.5 to 1.6, and it predicted the changes between one laboratory's films no better than assuming none. In–Zn and In–Ga–Zn oxides read 0.45 to 0.75, and no oxide of Hf or Zr could be checked. Other temperatures are nearly unchecked, and the cold values can be much lower still, as Si₃N₄'s was at 100 K.", "cautions": ["Some of these results are doubtful; see the notes after them."], "at_300_k_w_per_m_k": 0.488, "along_x_y_and_z_at_300_k_w_per_m_k": [0.551, 0.467, 0.447], "by_temperature_w_per_m_k": {"100 K": 0.276, "150 K": 0.358, "200 K": 0.416, "250 K": 0.458, "300 K": 0.488, "400 K": 0.526, "500 K": 0.547, "600 K": 0.56}, "notes_on_the_results": {"cautions": ["In this cell, some interpolated modes away from Γ are imaginary, and are left out."]}}, "dielectric_response": {"method": "Perturbation theory in r²SCAN+rVV10 by our DFT code, on a shifted 2×2×2 mesh, with the ions' part from the harmonic modes at Γ. One soft mode can dominate that part in a cell.", "known_error": "These weren't themselves checked against measurements. In 356 oxide cells both constants were a median 2% above those of a method in VASP, whose static constant erred by about 25% against measured oxides. That one was 1.6 to 1.8 times too high for five of nine films with much La or Zr, and only 0.4 to 0.6 of the four highest measured constants, those of Nb₂O₅, SrTa₂O₆, LaLuO₃ and a bismuth borate.", "electronic_dielectric_constant": 4.4, "static_dielectric_constant": 23.1, "mean_born_charges_e": {"Al": 2.97, "Bi": 4.3, "O": -2.21, "Te": 3.82}}, "run_times": ["r²SCAN+rVV10 relaxation, perturbation theory with a field and Allen–Feldman sums in our DFT code (101 atoms): 814 s on 16 vCPUs (AMD EPYC)."]}